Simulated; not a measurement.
{"series": "Ga through openings in graphene", "what_changes": "the opening", "about": "These values are gathered from the members' own records, and the series may have further members that aren't given here. A pair of members is compared in the methods that have both. The methods disagree on it if two put it in opposite orders, each by more than any stated margin, and it's otherwise too close to tell if one is within that margin. Signs are counted likewise. A percentage is null where the mean size is within the margin. Agreement between methods doesn't show that they're right.", "quantities": [{"quantity": "the barrier for one neutral atom to pass through, from where it lands on the upper face (0 where it falls into the opening; a low one can hide a deep trap, as it leaves out the energy to get away), in eV", "methods_and_checks": ["Plane-wave PAW DFT in our DFT code, on a neutral, free-standing sheet. r²SCAN+rVV10 (in TaS₂ and NbS₂, rev-vdW-DF2) relaxed the minima and paths, which the learned potential PET-MAD-S 1.6 proposed, and the other functionals are single points at its structures. The barriers are unchecked, as we found no measured one for a metal's passage through a known opening. Against related measurements, mostly on supported sheets or bulk crystals, r²SCAN+rVV10 missed two of our marks. Taking a top under the free atom's energy plus 0.3 eV as passable, it gave 4 of 5 reported outcomes (3 of them inferred with DFT's help), but not the only one that was blocked, Au at bilayer silica. For K on graphene it gave a binding 46% (0.46 eV) stronger, and a height just over 7% lower, than those on graphite, against marks of 25% and 7%. It met our marks on 6 bond lengths in graphene's holes (1.2% off on average; 4 are EXAFS fits of N-doped carbon powders) and on adatoms' sites and magnetism (5 of 6 right, but not Co's site). The search can miss a lower path or minimum. A second one, with other random starts and twice the effort, moved 5 of 58 random cases' barriers by over 0.1 eV: one down by 0.4 eV (53%), and four up by 8 to 14%. Another learned potential led DFT to a barrier over 0.1 eV lower in 2 of 27 (by 4 to 5%), and to such a deeper minimum in 1 of 28 (by 7% of its binding). Cells about twice as large moved 10 barriers by 0.05 eV on average (1.5% of their mean, but 45% of the smallest), and their binding energies by up to 7%, though the cases that depend most on the k-mesh weren't among them. In 4 cases VASP, on the same structures, differed by up to 0.02 eV in the barrier (at most 8%) and up to 0.13 eV in the binding energy (29% of that one)."], "members": [{"member": "a 21.8° tilt boundary of pentagons and heptagons", "r²SCAN+rVV10": 7.21, "HSE06+rVV10": 7.58, "rev-vdW-DF2": 7.28, "RPBE": 7.06}, {"member": "a Stone–Wales defect", "r²SCAN+rVV10": 5.05, "HSE06+rVV10": 5.48, "rev-vdW-DF2": 5.19, "RPBE": 5.45}, {"member": "no defect", "note": "The finer k-mesh moved r²SCAN+rVV10's binding energy from 0.78 to 0.98 eV, so it probably depends on the cell's size too.", "r²SCAN+rVV10": 9.89, "HSE06+rVV10": 10.5, "rev-vdW-DF2": 9.78, "RPBE": 9.4}, {"member": "a single C vacancy", "note": "In r²SCAN+rVV10 the opening holds the atom 3.5 eV more tightly than the perfect sheet does, so getting away costs more than passing.", "r²SCAN+rVV10": 1.45, "HSE06+rVV10": 1.3, "rev-vdW-DF2": 1.69, "RPBE": 1.92}, {"member": "a single C vacancy whose 3 rim atoms are replaced by N", "note": "In r²SCAN+rVV10 the opening holds the atom 3.5 eV more tightly than the perfect sheet does, so getting away costs more than passing.", "r²SCAN+rVV10": 3.02, "HSE06+rVV10": 2.91, "rev-vdW-DF2": 3.36, "RPBE": 3.59}, {"member": "a divacancy", "note": "A trap lies on the path, out of which the atom has to climb about 3.0 eV in r²SCAN+rVV10, more than the barrier from above. In r²SCAN+rVV10 the opening holds the atom 3.7 eV more tightly than the perfect sheet does, so getting away costs more than passing.", "r²SCAN+rVV10": 0.39, "HSE06+rVV10": 0.57, "rev-vdW-DF2": 0.55, "RPBE": 0.64}, {"member": "a divacancy rebuilt as three pentagons and three heptagons", "r²SCAN+rVV10": 5.22, "HSE06+rVV10": 5.47, "rev-vdW-DF2": 5.56, "RPBE": 5.72}, {"member": "a divacancy whose 4 rim atoms are replaced by N", "note": "From above the atom relaxes as far as it does from below, so no barrier was found on the way in. What holds it back is the depth of its minimum. In r²SCAN+rVV10 the opening holds the atom 4.4 eV more tightly than the perfect sheet does, so getting away costs more than passing.", "r²SCAN+rVV10": 0.0}, {"member": "a divacancy whose 4 rim atoms are replaced by N and O in turn", "r²SCAN+rVV10": 1.77, "HSE06+rVV10": 1.68, "rev-vdW-DF2": 2.14, "RPBE": 2.36}, {"member": "a divacancy whose 4 rim atoms are replaced by O", "r²SCAN+rVV10": 1.64, "HSE06+rVV10": 1.81, "rev-vdW-DF2": 1.93, "RPBE": 1.77}, {"member": "a divacancy whose 4 rim atoms each carry one H", "r²SCAN+rVV10": 1.97, "HSE06+rVV10": 2.08, "rev-vdW-DF2": 1.98, "RPBE": 1.8}, {"member": "a trivacancy", "note": "A trap lies on the path, out of which the atom has to climb about 2.0 eV in r²SCAN+rVV10, more than the barrier from above. In r²SCAN+rVV10 the opening holds the atom 4.2 eV more tightly than the perfect sheet does, so getting away costs more than passing. The highest band stopped early, with forces of up to 0.05 eV/Å, though its top had settled.", "r²SCAN+rVV10": 0.14, "HSE06+rVV10": 0.22, "rev-vdW-DF2": 0.28, "RPBE": 0.38}, {"member": "a four-atom hole (one C and its three neighbours)", "r²SCAN+rVV10": 1.77, "HSE06+rVV10": 1.89, "rev-vdW-DF2": 2.34, "RPBE": 2.78}, {"member": "a four-atom hole (one C and its three neighbours) whose 6 rim atoms each carry one H", "r²SCAN+rVV10": 1.56, "HSE06+rVV10": 1.65, "rev-vdW-DF2": 1.58, "RPBE": 1.54}, {"member": "a six-atom hole (one ring)", "note": "From above the atom relaxes as far as it does from below, so no barrier was found on the way in. What holds it back is the depth of its minimum. In r²SCAN+rVV10 the opening holds the atom 4.3 eV more tightly than the perfect sheet does, so getting away costs more than passing.", "r²SCAN+rVV10": 0.0}, {"member": "a six-atom hole (one ring) whose 6 rim atoms are replaced by N", "note": "In r²SCAN+rVV10 the opening holds the atom 2.8 eV more tightly than the perfect sheet does, so getting away costs more than passing.", "r²SCAN+rVV10": 0.11, "HSE06+rVV10": 0.03, "rev-vdW-DF2": 0.05, "RPBE": 0.09}, {"member": "a six-atom hole (one ring) whose 6 rim atoms are replaced by O", "note": "From above the atom relaxes as far as it does from below, so no barrier was found on the way in. What holds it back is the depth of its minimum.", "r²SCAN+rVV10": 0.0}, {"member": "a six-atom hole (one ring) whose 6 rim atoms each carry one F", "note": "A trap lies on the path, out of which the atom has to climb about 2.4 eV in r²SCAN+rVV10, more than the barrier from above.", "r²SCAN+rVV10": 0.43, "HSE06+rVV10": 0.56, "rev-vdW-DF2": 0.42, "RPBE": 0.41}, {"member": "a six-atom hole (one ring) whose 6 rim atoms each carry one H", "r²SCAN+rVV10": 1.77, "HSE06+rVV10": 1.88, "rev-vdW-DF2": 1.8, "RPBE": 1.77}], "agreement": {"margin": 0.1, "all methods": {"on_each_member's_sign": {"agree": 15, "disagree": 0, "too_close_to_tell": 1}, "on_each_pair's_order": {"agree": 100, "disagree": 9, "too_close_to_tell": 11}}, "HSE06+rVV10 against r²SCAN+rVV10": {"on_each_member's_sign": {"agree": 15, "disagree": 0, "too_close_to_tell": 1}, "on_each_pair's_order": {"agree": 109, "disagree": 1, "too_close_to_tell": 10}, "mean_difference": 0.139, "mean_absolute_difference_as_percent_of_the_mean_size": 7.1, "mean_absolute_difference_in_changes_between_members_as_percent_of_their_mean_size": 8.0}, "rev-vdW-DF2 against r²SCAN+rVV10": {"on_each_member's_sign": {"agree": 15, "disagree": 0, "too_close_to_tell": 1}, "on_each_pair's_order": {"agree": 109, "disagree": 4, "too_close_to_tell": 7}, "mean_difference": 0.159, "mean_absolute_difference_as_percent_of_the_mean_size": 6.7, "mean_absolute_difference_in_changes_between_members_as_percent_of_their_mean_size": 7.4}, "RPBE against r²SCAN+rVV10": {"on_each_member's_sign": {"agree": 15, "disagree": 0, "too_close_to_tell": 1}, "on_each_pair's_order": {"agree": 104, "disagree": 6, "too_close_to_tell": 10}, "mean_difference": 0.206, "mean_absolute_difference_as_percent_of_the_mean_size": 11.6, "mean_absolute_difference_in_changes_between_members_as_percent_of_their_mean_size": 14.8}}}, {"quantity": "the atom's binding energy in the deepest minimum that was found at the opening with the sheet's atoms in their places, from the free atom (positive where it binds), in eV", "methods_and_checks": ["Plane-wave PAW DFT in our DFT code, on a neutral, free-standing sheet. r²SCAN+rVV10 (in TaS₂ and NbS₂, rev-vdW-DF2) relaxed the minima and paths, which the learned potential PET-MAD-S 1.6 proposed, and the other functionals are single points at its structures. The barriers are unchecked, as we found no measured one for a metal's passage through a known opening. Against related measurements, mostly on supported sheets or bulk crystals, r²SCAN+rVV10 missed two of our marks. Taking a top under the free atom's energy plus 0.3 eV as passable, it gave 4 of 5 reported outcomes (3 of them inferred with DFT's help), but not the only one that was blocked, Au at bilayer silica. For K on graphene it gave a binding 46% (0.46 eV) stronger, and a height just over 7% lower, than those on graphite, against marks of 25% and 7%. It met our marks on 6 bond lengths in graphene's holes (1.2% off on average; 4 are EXAFS fits of N-doped carbon powders) and on adatoms' sites and magnetism (5 of 6 right, but not Co's site). The search can miss a lower path or minimum. A second one, with other random starts and twice the effort, moved 5 of 58 random cases' barriers by over 0.1 eV: one down by 0.4 eV (53%), and four up by 8 to 14%. Another learned potential led DFT to a barrier over 0.1 eV lower in 2 of 27 (by 4 to 5%), and to such a deeper minimum in 1 of 28 (by 7% of its binding). Cells about twice as large moved 10 barriers by 0.05 eV on average (1.5% of their mean, but 45% of the smallest), and their binding energies by up to 7%, though the cases that depend most on the k-mesh weren't among them. In 4 cases VASP, on the same structures, differed by up to 0.02 eV in the barrier (at most 8%) and up to 0.13 eV in the binding energy (29% of that one)."], "members": [{"member": "a 21.8° tilt boundary of pentagons and heptagons", "r²SCAN+rVV10": 1.67, "HSE06+rVV10": 1.74, "rev-vdW-DF2": 1.64, "RPBE": 1.13}, {"member": "a Stone–Wales defect", "r²SCAN+rVV10": 1.62, "HSE06+rVV10": 1.65, "rev-vdW-DF2": 1.62, "RPBE": 1.16}, {"member": "no defect", "note": "The finer k-mesh moved r²SCAN+rVV10's binding energy from 0.78 to 0.98 eV, so it probably depends on the cell's size too.", "r²SCAN+rVV10": 0.98, "HSE06+rVV10": 1.0, "rev-vdW-DF2": 1.02, "RPBE": 0.48}, {"member": "a single C vacancy", "r²SCAN+rVV10": 4.53, "HSE06+rVV10": 4.66, "rev-vdW-DF2": 4.23, "RPBE": 3.64}, {"member": "a single C vacancy whose 3 rim atoms are replaced by N", "r²SCAN+rVV10": 4.51, "HSE06+rVV10": 4.47, "rev-vdW-DF2": 4.28, "RPBE": 3.57}, {"member": "a divacancy", "r²SCAN+rVV10": 4.71, "HSE06+rVV10": 4.6, "rev-vdW-DF2": 3.79, "RPBE": 2.91}, {"member": "a divacancy rebuilt as three pentagons and three heptagons", "r²SCAN+rVV10": 2.44, "HSE06+rVV10": 2.6, "rev-vdW-DF2": 2.34, "RPBE": 1.82}, {"member": "a divacancy whose 4 rim atoms are replaced by N", "r²SCAN+rVV10": 5.36, "HSE06+rVV10": 5.33, "rev-vdW-DF2": 4.79, "RPBE": 3.89}, {"member": "a divacancy whose 4 rim atoms are replaced by N and O in turn", "r²SCAN+rVV10": 2.74, "HSE06+rVV10": 2.65, "rev-vdW-DF2": 2.6, "RPBE": 1.87}, {"member": "a divacancy whose 4 rim atoms are replaced by O", "r²SCAN+rVV10": 1.26, "HSE06+rVV10": 1.21, "rev-vdW-DF2": 1.2, "RPBE": 0.45}, {"member": "a divacancy whose 4 rim atoms each carry one H", "r²SCAN+rVV10": 1.2, "HSE06+rVV10": 1.22, "rev-vdW-DF2": 1.15, "RPBE": 0.55}, {"member": "a trivacancy", "note": "The highest band stopped early, with forces of up to 0.05 eV/Å, though its top had settled.", "r²SCAN+rVV10": 5.19, "HSE06+rVV10": 5.39, "rev-vdW-DF2": 4.55, "RPBE": 3.73}, {"member": "a four-atom hole (one C and its three neighbours)", "r²SCAN+rVV10": 2.54, "HSE06+rVV10": 2.69, "rev-vdW-DF2": 2.48, "RPBE": 1.99}, {"member": "a four-atom hole (one C and its three neighbours) whose 6 rim atoms each carry one H", "r²SCAN+rVV10": 1.81, "HSE06+rVV10": 1.88, "rev-vdW-DF2": 1.89, "RPBE": 1.32}, {"member": "a six-atom hole (one ring)", "r²SCAN+rVV10": 5.31, "HSE06+rVV10": 5.54, "rev-vdW-DF2": 5.62, "RPBE": 5.03}, {"member": "a six-atom hole (one ring) whose 6 rim atoms are replaced by N", "r²SCAN+rVV10": 3.74, "HSE06+rVV10": 3.63, "rev-vdW-DF2": 3.74, "RPBE": 3.13}, {"member": "a six-atom hole (one ring) whose 6 rim atoms are replaced by O", "r²SCAN+rVV10": 1.03, "HSE06+rVV10": 1.04, "rev-vdW-DF2": 1.18, "RPBE": 0.52}, {"member": "a six-atom hole (one ring) whose 6 rim atoms each carry one F", "note": "In r²SCAN+rVV10 a minimum with an atom of the sheet out of its place lies 2.0 eV deeper.", "r²SCAN+rVV10": 0.93, "HSE06+rVV10": 0.86, "rev-vdW-DF2": 0.9, "RPBE": 0.36}, {"member": "a six-atom hole (one ring) whose 6 rim atoms each carry one H", "r²SCAN+rVV10": 1.16, "HSE06+rVV10": 1.12, "rev-vdW-DF2": 1.16, "RPBE": 0.67}], "agreement": {"margin": 0.1, "all methods": {"on_each_member's_sign": {"agree": 19, "disagree": 0}, "on_each_pair's_order": {"agree": 148, "disagree": 4, "too_close_to_tell": 19}}, "HSE06+rVV10 against r²SCAN+rVV10": {"on_each_member's_sign": {"agree": 19, "disagree": 0}, "on_each_pair's_order": {"agree": 156, "disagree": 0, "too_close_to_tell": 15}, "mean_difference": 0.0289, "mean_absolute_difference_as_percent_of_the_mean_size": 3.1, "mean_absolute_difference_in_changes_between_members_as_percent_of_their_mean_size": 6.4}, "rev-vdW-DF2 against r²SCAN+rVV10": {"on_each_member's_sign": {"agree": 19, "disagree": 0}, "on_each_pair's_order": {"agree": 155, "disagree": 2, "too_close_to_tell": 14}, "mean_difference": -0.134, "mean_absolute_difference_as_percent_of_the_mean_size": 7.0, "mean_absolute_difference_in_changes_between_members_as_percent_of_their_mean_size": 15.9}, "RPBE against r²SCAN+rVV10": {"on_each_member's_sign": {"agree": 19, "disagree": 0}, "on_each_pair's_order": {"agree": 150, "disagree": 4, "too_close_to_tell": 17}, "mean_difference": -0.764, "mean_absolute_difference_as_percent_of_the_mean_size": 27.5, "mean_absolute_difference_in_changes_between_members_as_percent_of_their_mean_size": 21.8}}}]}